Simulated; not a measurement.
{"series": "Fe adatoms on faces of Ni", "what_changes": "the face", "about": "These values are gathered from the members' own records, and the series may have further members that aren't given here. A pair of members is compared in the methods that have both. The methods disagree on it if two put it in opposite orders, each by more than any stated margin, and it's otherwise too close to tell if one is within that margin. Signs are counted likewise. A percentage is null where the mean size is within the margin. Agreement between methods doesn't show that they're right.", "quantities": [{"quantity": "barrier for hopping, in the easiest direction, in eV", "methods_and_checks": ["Plane-wave PAW in the DFT code. Sites and paths were searched on a learned potential that was corrected to each member's first method, and were converged in every semilocal one, while any hybrid's values are single points. A barrier for hopping is the highest saddle on the lowest route that was found from the adatom's lowest site to a copy of it, less that site's energy. On flat faces, mostly of metals, r²SCAN+rVV10's barriers have a median error of 26% against 87 measurements, which misses our mark of 20%."], "members": [{"member": "Ni(100)", "RPBE": 0.701, "r²SCAN+rVV10": 0.728}, {"member": "Ni(111)", "RPBE": 0.091, "r²SCAN+rVV10": 0.102}], "agreement": {"margin": 0.02, "r²SCAN+rVV10 against RPBE": {"on_each_member's_sign": {"agree": 2, "disagree": 0}, "on_each_pair's_order": {"agree": 1, "disagree": 0}, "mean_difference": 0.019, "mean_absolute_difference_as_percent_of_the_mean_size": 4.8, "mean_absolute_difference_in_changes_between_members_as_percent_of_their_mean_size": 2.6}}}, {"quantity": "adsorption energy, in eV", "methods_and_checks": ["Plane-wave PAW in the DFT code. Sites and paths were searched on a learned potential that was corrected to each member's first method, and were converged in every semilocal one, while any hybrid's values are single points. An adsorption energy is from the clean slab and the free atom, and is negative where the atom binds. Against 26 measured adsorption energies of metal atoms, nearly all on metals, r²SCAN+rVV10's median error is 26% (0.53 eV; always guessing the measured median gives 15%), and it binds too strongly in 21. That misses our mark of 10%."], "members": [{"member": "Ni(100)", "RPBE": -3.837, "r²SCAN+rVV10": -4.544}, {"member": "Ni(111)", "RPBE": -3.46, "r²SCAN+rVV10": -4.054}], "agreement": {"margin": 0.02, "r²SCAN+rVV10 against RPBE": {"on_each_member's_sign": {"agree": 2, "disagree": 0}, "on_each_pair's_order": {"agree": 1, "disagree": 0}, "mean_difference": -0.65, "mean_absolute_difference_as_percent_of_the_mean_size": 17.8, "mean_absolute_difference_in_changes_between_members_as_percent_of_their_mean_size": 30.0}}}]}